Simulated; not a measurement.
{"formula": "Rb2MgSnS4", "space_group": "I-4", "property": "electric field gradients and quadrupole couplings", "method": {"name": "r²SCAN+rVV10", "program": "dft", "known_error": "In our tests on 74 crystals, 83 quadrupole couplings of various elements lay typically 10% from the measured ones, and within 25% four times in five, though small ones can be far off."}, "notes": ["The gradients are for atoms at rest. Vzz is the tensor's principal value of largest size. A coupling is the size of eQVzz/h, for the isotope's tabulated quadrupole moment Q (Stone, IAEA, INDC(NDS)-0833, 2021). A site's number counts its element's sites in the structure's order.", "Spin–orbit coupling is left out, which can move the gradients at and beside Sn. In our tests it moved some heavy elements' by next to nothing, and Bi's in Bi₂Se₃ by over half.", "The remaining notes are on the crystal's structure and ground state.", "The gap in r²SCAN+rVV10 is typically 20 to 30% too narrow, by our tests."], "structure": {"cell": {"a": 7.365, "c": 8.517}, "sites": [["Rb", "2a", 0, 0, 0], ["Rb", "2c", 0, 0.5, 0.25], ["Mg", "2b", 0, 0, 0.5], ["Sn", "2d", 0, 0.5, 0.75], ["S", "8g", 0.1553, 0.2634, 0.6099]], "relaxed_in": "r²SCAN+rVV10", "starting_structure": "a calculated one from the Alexandria database"}, "values": {"sites": {"Rb1": {"Vzz_1e21_V_per_m2": 5.43, "asymmetry": 0.0, "isotope": "87Rb", "quadrupole_coupling_size_MHz": 17.5, "highest_NQR_line_MHz": 8.77}, "Rb2": {"Vzz_1e21_V_per_m2": 0.94, "asymmetry": 0.0, "isotope": "87Rb", "quadrupole_coupling_size_MHz": 3.04, "highest_NQR_line_MHz": 1.52}, "Mg": {"Vzz_1e21_V_per_m2": 1.93, "asymmetry": 0.0, "Vzz_axis": "along c", "isotope": "25Mg", "quadrupole_coupling_size_MHz": 9.27, "highest_NQR_line_MHz": 2.78}, "Sn": {"Vzz_1e21_V_per_m2": 5.87, "asymmetry": 0.0}, "S": {"Vzz_1e21_V_per_m2": 13.4, "asymmetry": 0.06, "isotope": "33S", "quadrupole_coupling_size_MHz": 22.5, "highest_NQR_line_MHz": 11.3}}}, "ground_state": {"method": "r²SCAN+rVV10", "program": "dft", "energy_above_hull_meV_per_atom": 24, "magnetic_order": "none"}, "run_times": {"this_property": ["r²SCAN+rVV10 single point with electric field gradients (8 atoms, 192 k-points): 19 s on 4 vCPUs (Intel Xeon)."]}}